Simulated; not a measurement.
{"formula": "CsCdH", "space_group": "Cmcm", "property": "band gap", "method": {"name": "HSE06, without phonons or spin–orbit coupling", "program": "dft", "known_error": "In our tests HSE06 closed several narrow gaps, of up to 0.3 eV, and an optical one of 0.75 eV. A zero can also be false where the real crystal has a lower symmetry."}, "structure": {"cell": {"a": 4.049, "b": 16.896, "c": 5.031}, "sites": [["Cs", "4c", 0, 0.1583, 0.25], ["Cd", "4c", 0, 0.4637, 0.25], ["H", "4c", 0, 0.3487, 0.25]], "relaxed_in": "r²SCAN+rVV10", "starting_structure": "a calculated one from the Alexandria database"}, "values": {"band_gap_eV": 0.0}, "ground_state": {"method": "r²SCAN+rVV10", "program": "dft", "energy_above_hull_meV_per_atom": 77, "band_gap_eV": 0.0, "magnetic_order": "none"}, "run_times": {"this_property": ["HSE06 single point with band energies (6 atoms, 100 k-points, bands at 7 k-points): 14 s on 16 vCPUs (AMD EPYC)."]}}